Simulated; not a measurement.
{"formula": "Ti6Pd5Au", "space_group": "Immm", "property": "plasma frequency and Fermi velocity", "method": {"name": "r²SCAN", "program": "The DFT code and BoltzTraP2 26.3.1", "known_error": "In our tests on 28 metals, its plasma frequencies missed the measured ones by 13% in the median and were mostly too high, most of all in the magnets Fe and FeSn, at 1.7 and 2.6 times the measured."}, "notes": ["BoltzTraP2 interpolated the bands from 12896 irreducible k-points. The sums over the Fermi surface are at 300 K, without spin–orbit coupling. The plasma frequency is Drude's, unscreened. All electrons are taken to have one mean free path λ, which isn't calculated. Correlations that make electrons heavier are left out.", "These are the figures of the magnetic order that is given, and can change much with that order.", "The remaining notes are on the crystal's structure and ground state.", "r²SCAN can give a metal moments that are too large, or that the real one lacks, and can choose the wrong order."], "values": {"plasma_frequency_eV": 4.62, "rms_fermi_velocity_1e5_m_per_s": 4.08, "resistivity_times_mean_free_path_1e-16_ohm_m2": 9.92, "lowest_plasma_frequency_eV": 4.18, "highest_plasma_frequency_eV": 5.23, "resistivity_times_mean_free_path_along_best_axis_1e-16_ohm_m2": 8.06, "resistivity_times_mean_free_path_along_worst_axis_1e-16_ohm_m2": 11.6}, "structure": {"cell": {"a": 4, "b": 7.817, "c": 12.003}, "sites": [["Ti", "4g", 0, 0.2445, 0], ["Ti", "8l", 0, 0.2529, 0.3324], ["Pd", "2b", 0, 0.5, 0.5], ["Pd", "4i", 0, 0, 0.1675], ["Pd", "4j", 0.5, 0, 0.3331], ["Au", "2c", 0.5, 0.5, 0]], "relaxed_in": "r²SCAN", "starting_structure": "a calculated one from the Alexandria database"}, "ground_state": {"method": "r²SCAN", "program": "dft", "energy_above_hull_meV_per_atom": 21, "magnetic_order": "antiferromagnetic"}, "notes_on_the_results": {"notes": ["The plasma frequency is 5.23 eV along b, 4.38 along a and 4.18 along c, with a root mean square of 4.62. On their own k-mesh, these sums have 0.77 states per eV and atom at the Fermi level.", "The resistivity times λ is 8.06 × 10⁻¹⁶ Ω m² along b, 10.9 along a and 11.6 along c, with a harmonic mean of 9.92."]}, "run_times": {"this_property": ["r²SCAN single point with band energies, 92 runs (24 atoms, 320 k-points, spin-polarised): from 98 s (bands at 48 k-points) to 4.7 min (bands at 263 k-points) on 16 vCPUs, summing to 4.6 h.", "BoltzTraP2, band interpolation and Boltzmann transport, 5 runs (24 atoms): from 4 s (30 bands, 48 irreducible k-points) to 40 s (32 bands, 1,728 irreducible k-points) on 4 vCPUs (AMD EPYC), summing to 64 s.", "BoltzTraP2, band interpolation and Boltzmann transport, 2 runs (24 atoms, 32 bands): 91 s (4,704 irreducible k-points) and 11 min (12,896 irreducible k-points) on 32 vCPUs (AMD EPYC).", "Together these used 81 vCPU-hours."]}}